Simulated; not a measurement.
{"formula": "La2O3", "space_group": "Ia-3", "property": "a dopant's or impurity's charge states, levels and formation energy", "of": {"defect": "interstitial Li"}, "series": ["Guests between the atoms in La2O3 (Ia-3)", "Li between the atoms in different crystals"], "results": {"r²SCAN": {"method": {"name": "r²SCAN supercell at one k-point, searched from several starting structures in PBEsol, corrected for its size, and set against HSE06's band edges, with the energies of the states that are stable or nearly so from a larger supercell of 160 atoms", "program": "VASP 6.6.1 for the supercells and the alignment of the band edges, and our DFT code for the host's permittivities, gap in HSE06 and competing phases, with our own scripts for the search, the relaxations and the size correction", "known_error": "As it's run here, against 10 measured levels of interstitials (all in Si or Ge), this method was 0.08 eV off on average, or 7% of the gap (18% at worst), where guessing mid-gap is 27% off. Any that it didn't find in the gap (2) count as at its edge. That passed our mark. The tests of the method as it's run here weren't blind: the calculation, and our rules for which values count, were refined after results on those cases had been seen, though nothing was fitted to them. Formation energies were checked only for 8 interstitial 3d metals in Si, and were 0.43 eV (16%) from measured ones on average, and mostly too low.", "formation_energies": "They are VASP's, all raised by 0.01 eV, which is our DFT code's difference from it on single points at a charge of +1, each with its own elements. That is because VASP's PAW files here are lighter."}, "values": {"host_band_gap_in_HSE06_eV": 4.92, "stable_charges": [1, 0], "further_charges_may_be_stable": true, "transition_levels": [{"charges": "+1/0", "above_valence_band_eV": null, "below_conduction_band_eV": null}], "formation_energy_with_fermi_level_at_valence_band_top_eV": {"+1": -3.63, "0": null}, "formation_energy_with_fermi_level_in_mid_gap_eV": -1.17, "growth_for_these_energies": {"favours_the_defect": "most", "chemical_potentials_from_elements_at_0_K_eV": {"Li": 0.0}, "in_equilibrium_with": ["elemental Li"]}}, "bader_charges": {"method": "Bader's partition of r²SCAN's density in our DFT code, on VASP's structures and spins, in units of e. They are usually much smaller than formal charges.", "by_the_cell's_charge": {"+1": {"guest": 0.87, "nearest_neighbours": [{"element": "O", "count": 3, "mean_charge": -1.44, "in_the_perfect_crystal": -1.4}]}}}, "second_code": {"method": "Our DFT code repeated the stable states in r²SCAN as single points on VASP's structures and spins, with its own PAW files and its own energies of the elements. It then searched each for a lower electronic state, with the spin free and the atoms held. The structures, the band edges, any change in a larger supercell and any hydrogen-like estimate are taken from the first calculation, so those aren't checked.", "formation_energy_from_the_elements_in_mid_gap": {"VASP_eV": -1.18, "dft_eV": -1.17, "difference_as_percent": 0.5}, "search_by_charge": {"+1": "It found no state more than 0.05 eV lower."}}}, "HSE06": {"method": {"name": "HSE06 supercell at one k-point, with the atoms relaxed from where r²SCAN left them after a search in PBEsol, and corrected for its size, with r²SCAN's changes of energy in a larger supercell of 160 atoms", "program": "Our DFT code, after the semilocal runs in VASP 6.6.1, with our own scripts for the search, the relaxations and the size correction", "known_error": "As it's run here, against 9 measured levels of interstitials (all in Si or Ge), this method was 0.13 eV off on average, or 12% of the gap (28% at worst), where guessing mid-gap is 26% off. Any that it didn't find in the gap (2) count as at its edge. That missed our pass mark, since it lacked over a fifth of the levels. It gave no value for 1 more. The tests of the method as it's run here weren't blind: the calculation, and our rules for which values count, were refined after results on those cases had been seen, though nothing was fitted to them."}, "values": {"host_band_gap_eV": 4.94, "stable_charges": [1, 0], "transition_levels": [{"charges": "+1/0", "above_valence_band_eV": 4.42, "below_conduction_band_eV": 0.52, "doubt": "One of its states may have a widely spread carrier, so it is less sure"}]}}, "DD-RSH-CAM": {"method": {"name": "DD-RSH-CAM supercell at one k-point, with the atoms relaxed from where r²SCAN left them after a search in PBEsol, and corrected for its size, with r²SCAN's changes of energy in a larger supercell of 160 atoms", "program": "Our DFT code, after the semilocal runs in VASP 6.6.1, with our own scripts for the search, the relaxations and the size correction", "known_error": "As it's run here, against 9 measured levels of interstitials (all in Si or Ge), this method was 0.23 eV off on average, or 20% of the gap (54% at worst), and mostly too high, where guessing mid-gap is 26% off. Any that it didn't find in the gap (2) count as at its edge. That missed our pass mark, since it lacked over a fifth of the levels. It gave no value for 1 more. The tests of the method as it's run here weren't blind: the calculation, and our rules for which values count, were refined after results on those cases had been seen, though nothing was fitted to them."}, "values": {"host_band_gap_eV": 6.22, "stable_charges": [1, 0], "transition_levels": [{"charges": "+1/0", "above_valence_band_eV": 5.32, "below_conduction_band_eV": 0.89, "doubt": "One of its states may have a widely spread carrier, so it is less sure"}]}}}, "agreement": "The functionals r²SCAN, HSE06 and DD-RSH-CAM agree that this defect can turn positive (a donor level), and that it is stable at a charge of +1 and 0. A level counts here however deep it is, and needn't dope the crystal. Further charges may be stable in r²SCAN. The one level that can be compared is (+1/0): HSE06 and DD-RSH-CAM put it 89% and 86% of the way up their gaps, and differ by 3% of the gap. Levels that aren't settled in r²SCAN are left out of this comparison, and may differ more. These results aren't independent: the hybrids start from r²SCAN's structures and spins, or from each other's, and try no other charge, and r²SCAN takes HSE06's band edges.", "formation_energy_from_the_elements_in_mid_gap": {"about": "The guest comes from its element at 0 K, and any atom that it replaces returns to its own, so no compound limits their chemical potentials. The Fermi level is in the middle of HSE06's gap, and each method has its own lowest charge there. The elements have r²SCAN's structures and magnetic orders in each method, but for weak moments and moves worth under 0.05 eV, and any change that r²SCAN found in a larger supercell is added in each. Unless it's noted otherwise, the r²SCAN and rev-vdW-DF2 values are VASP's, shifted by our DFT code's difference from it on single points in r²SCAN. The HSE06 value comes from the same code and supercells as its levels, with no dispersion forces. The rev-vdW-DF2 value comes from single points in VASP on r²SCAN's structures and spins, at each charge within 0.5 eV of the lowest in r²SCAN. HSE06's and rev-vdW-DF2's formation energies haven't been checked against measurements.", "r²SCAN": {"program": "VASP, shifted towards our DFT code", "charge": 1, "energy_eV": -1.17}, "HSE06": {"program": "our DFT code", "charge": 1, "energy_eV": -1.15, "by_charge_with_fermi_level_at_valence_band_top_eV": {"+1": -3.62, "0": 0.8}}, "rev-vdW-DF2": {"program": "VASP, shifted towards our DFT code", "charge": 1, "energy_eV": -1.05}, "agreement": {"on_the_sign": "they agree", "spread_eV": 0.12, "spread_as_percent_of_the_mean_size": 11}}, "explaining_quantities": {"about": "These are for the first supercell, and the charges that came out stable, except those whose energy is only an estimate. Each functional relaxes from the last one's structure, and stops once it's predicted to gain under 8 meV more (16 in r²SCAN, after its first step), so distances may be a few hundredths of an Å off its own minimum, or still the last one's. One k-point can split bonds that should be equal, by as much as 6% for a soft centre in a narrow gap, and so a splitting of that size doesn't show a real distortion. A guest's move off its site may be false too. Orbitals are Kohn–Sham ones at the supercell's one k-point, which misses the band edges, and count from that functional's own valence-band top with no correction for the cell's charge, so they aren't transition levels. The nearest atoms needn't all be bonded.", "host_band_edges_on_r²SCAN's_structure_with_the_mean_potentials_aligned": {"r²SCAN": {"valence_band_top_eV": 0.0, "conduction_band_bottom_eV": 3.9}, "HSE06": {"valence_band_top_eV": -0.68, "conduction_band_bottom_eV": 4.25}}, "host_static_permittivity_in_r²SCAN_principal_values": [17.3, 17.3, 17.3], "r²SCAN": {"moments_and_shares": "within VASP's atomic spheres", "by_charge": {"+1": {"no_atom_moved_in_this_functional": true, "nearest_atoms_Å": {"O": [1.89, 1.89, 2.28, 2.31]}, "largest_move_of_a_host_atom_Å": 0.28, "the_cell's_moment_μB": 0, "highest_filled_orbital": {"eV": -0.09, "percent_on_the_guest": 0}, "lowest_empty_orbital": {"eV": 4.1, "percent_on_the_guest": 0}}}}, "HSE06": {"moments_and_shares": "Hirshfeld's and Voronoi's, in our DFT code", "by_charge": {"+1": {"no_atom_moved_in_this_functional": true, "nearest_atoms_Å": {"O": [1.89, 1.89, 2.28, 2.31]}, "largest_move_of_a_host_atom_Å": 0.28, "the_cell's_moment_μB": 0, "highest_filled_orbital": {"eV": -0.1, "percent_on_the_guest": 0}, "lowest_empty_orbital": {"eV": 5.17, "percent_on_the_guest": 1}}, "0": {"nearest_atoms_Å": {"O": [1.88, 1.9, 2.17, 2.32]}, "largest_move_of_a_host_atom_Å": 0.4, "the_cell's_moment_μB": 1, "moment_on_the_guest_μB": 0.0, "highest_filled_orbital": {"eV": 3.81, "percent_on_the_guest": 0}, "lowest_empty_orbital": {"eV": 5.18, "percent_on_the_guest": 0}}}}, "DD-RSH-CAM": {"moments_and_shares": "Hirshfeld's and Voronoi's, in our DFT code", "by_charge": {"+1": {"nearest_atoms_Å": {"O": [1.89, 1.89, 2.28, 2.31]}, "largest_move_of_a_host_atom_Å": 0.28, "the_cell's_moment_μB": 0, "highest_filled_orbital": {"eV": -0.08, "percent_on_the_guest": 0}, "lowest_empty_orbital": {"eV": 6.49, "percent_on_the_guest": 1}}, "0": {"nearest_atoms_Å": {"O": [1.87, 1.89, 2.14, 2.33]}, "largest_move_of_a_host_atom_Å": 0.42, "the_cell's_moment_μB": 1, "moment_on_the_guest_μB": 0.0, "highest_filled_orbital": {"eV": 4.29, "percent_on_the_guest": 0}, "lowest_empty_orbital": {"eV": 6.47, "percent_on_the_guest": 0}}}}}, "structure": {"host": {"relaxed_in": "r²SCAN", "relaxed_by": "our DFT code", "cell": {"a": 11.379}, "sites": [["La", "8a", 0, 0, 0], ["La", "24d", 0.2789, 0, 0.25], ["O", "48e", 0.102, 0.1393, 0.6285]], "starting_structure": "a calculated one from the Materials Project"}, "defect_in_r²SCAN": {"supercell_vectors_Å": [[0.0, 0.0, -11.379], [0.0, 11.379, 0.0], [11.379, 0.0, 0.0]], "the_16_nearest_atoms_from_the_guest_by_charge_Å": {"+1": [["O", 1.06, 1.07, 1.14], ["O", 1.06, -1.06, -1.15], ["O", -1.29, -1.4, 1.27], ["O", -1.3, 1.42, -1.28], ["La", -2.89, 0.01, -0.01], ["La", 2.96, 0.01, -0.01], ["La", -0.33, -2.92, -0.35], ["La", -0.35, 0.07, 2.94], ["O", -1.92, 1.5, 1.68], ["O", -1.93, -1.49, -1.69], ["La", -0.33, 2.93, 0.33], ["La", -0.35, -0.05, -2.95], ["O", 0.84, -4.12, 1.38], ["O", 3.83, -1.46, 1.69], ["O", 0.84, 4.14, -1.39], ["O", 3.83, 1.47, -1.7]]}}}, "notes": {"on all the methods": ["Charges from +1 to −1 were calculated, in a supercell of 80 atoms whose images lie 11.4 Å apart. There, at one mean-value k-point, away from Γ, VASP relaxed 32 defect structures with PBEsol, and then, with r²SCAN, the best at each charge that the defect held. A relaxation stops, often at its first step in the second functional, once it is predicted to gain under 4 meV more in the first or 8 meV in the second (16 after its first step), and that gain is counted. One that runs out of steps may have up to 50 meV left. The size correction (after Kumagai and Oba) uses a static permittivity of 17.3. Of the structures in PBEsol, 24 began from random places, at charges of +1 and 0. Where PBEsol left other forms near the best there, the lowest few were relaxed in r²SCAN too. That stage found no clearly lower state that is counted. Since the first supercell's size can decide between close structures, one more of them, at a charge of +1, was relaxed in r²SCAN in a larger one too. No clearly lower state came of that.", "Much of the conduction-band bottom lies on La, whose 4f levels r²SCAN misplaces, so the defect's levels are less sure than usual.", "Only its likeliest places and some random ones were calculated, so a lower one may have been missed.", "A guest that takes a host atom's site, and leaves that atom between the others, can count as this defect too, but the search often misses such forms. The values aren't compared with those of the two as separate defects, which may cost less.", "Only the nearest neighbours are listed, so longer bonds may be left out.", "Every value leaves out spin–orbit coupling, which in r²SCAN hardly changes the host's gap.", "The host was relaxed with its symmetry kept. On a coarser k-mesh that both codes took, VASP's gap with the supercell's PAW files differs from our DFT code's in HSE06 by +0.018 eV (+0.4%), and in DD-RSH-CAM by −0.001 eV (+0.0%).", "DD-RSH-CAM's share of exact exchange comes from the electronic permittivity in r²SCAN, and wasn't made self-consistent. Fitted to the screening in the random-phase approximation on r²SCAN's bands, its inverse range is 1.35 Å⁻¹.", "The search can still miss a lower structure. In 91 settled defects of a random sample, twelve further random starting structures at each charge that they held lowered the least energy at some Fermi level by over 0.1 eV in 11, in r²SCAN's first supercell. The median of those falls was 0.4 eV (17% of the gap), and the largest 1.9 eV. Counting unstable charges too, 27 of 424 states fell by over 0.1 eV. This record's values include no such further random structures.", "To scale any error here, 0.1 eV is 2% of this crystal's gap in HSE06. The tests and other runs of ours that the methods' notes cite mostly used earlier builds of the programs."], "on r²SCAN": ["Aligned by the mean electrostatic potential, HSE06's valence-band top lies 0.67 eV below r²SCAN's, and its conduction-band bottom 0.35 eV above r²SCAN's, whose gap is 3.90 eV with the supercell's settings. Unless it is said below, a deep level stays put while those edges move, so its depth changes by that edge's shift.", "With r²SCAN, VASP also relaxed the states that are stable or nearly so in a larger supercell, of 160 atoms whose images lie 16.1 Å apart, and corrected them likewise. That changed their energies by +0.01 eV at +1. The results include those changes, while the structures are the first cell's. Any other charge takes the change of the nearest one that was repeated. Counting from the valence-band top, the first cell alone gave (+1/0) not settled.", "The level (+1/0) isn't settled: at a charge of 0, the search for a trapped electron found, as its lowest, one that has at most a quarter of its orbital on any one atom, and whose depth this method can't give. Such a carrier can still be a small polaron that one atom shares with its neighbours. By r²SCAN or r²SCAN+rVV10, with the self-interaction taken out, most that we examined had over two thirds of their orbital on seven atoms. It isn't known whether the defect can turn negative.", "At a charge of +1, it has 3 O at 1.89 to 2.28 Å.", "These further numbers aren't settled. A state at a charge of 0 isn't counted, since a carrier might trap itself more deeply. If it is counted, then by r²SCAN's own states, at +1 and 0, (+1/0) lies 0.59 eV below the conduction-band bottom. At a charge of 0 the search for a trapped electron found one that is bound by 0.56 eV, but only 23% of it lies on its leading atom. The distortion that traps the electron costs 0.89 eV, so that its light would peak at 3.48 eV.", "These numbers aren't settled, and are only for information. With the Fermi level at the valence-band top, the formation energy came out at 1.26 eV or less at a charge of 0. A bound isn't a run's energy, but that of the next charge with a weakly bound carrier added.", "With the Fermi level less than 3.63 eV above the valence-band top its energy is below zero, so it would form until it had pushed the Fermi level back.", "HSE06 often makes so wide a gap too narrow, by a few tenths of an eV or, in the widest, by over 2 eV, so levels may lie further from one edge or both than is given, and one just inside the true gap may be missed. The edges' error also passes into the formation energies of charged states, and of those with a shallow or localised carrier.", "The chemical potentials rest on energies at 0 K in r²SCAN, by our DFT code, of the elements, the host and any competing phases, each relaxed within its symmetry and searched for lower magnetic states in small cells. Those phases were picked from lists of known and predicted crystals by earlier calculations and learned potentials' estimates, so one may have been missed. Unmeasured cells that seem to be only the host with a little of the guest weren't counted."], "on HSE06": ["Our DFT code then relaxed the perfect cell and two of the defect's structures in HSE06, on the same lattice. The perfect cell's atoms moved by up to 0.01 Å, which gained 0.01 eV, and the defect's structures were given the same moves beforehand. The valence-band top and the gap of 4.94 eV are HSE06's by our DFT code for the crystal's own cell, whose atoms were relaxed likewise, but on a k-mesh and with its symmetry kept. That widened the gap by 0.02 eV.", "A carrier that is widely spread in r²SCAN isn't shown to be localised in the hybrid. Such an electron's level is less sure.", "At each structure's end our DFT code searched for a lower electronic state, with the net spin free. The atoms were held in that search, so it can miss a state that is lower only once they have moved. For the states that count it found none more than 0.03 eV lower.", "With r²SCAN, VASP also relaxed the states that are stable or nearly so in a larger supercell, of 160 atoms whose images lie 16.1 Å apart, and corrected them likewise. That changed their energies by +0.01 eV at +1. HSE06 wasn't run in that cell, and its energies at those charges are given the same changes. Any other charge takes the change of the nearest one that was repeated.", "As the Fermi level rises through the gap, the defect's charge goes from +1 to 0. (+1/0) lies 4.42 eV above the valence-band top and 0.52 eV below the conduction-band bottom. No negative state was found to be stable in the gap.", "Counting from the valence-band top, the study from r²SCAN's energies, in HSE06's gap of 4.92 eV on r²SCAN's structure, has (+1/0) not settled.", "At a charge of +1, it has 4 O at 1.89 to 2.31 Å. At a charge of 0, with one unpaired electron and 77% of the atoms' spin on four La, it has 3 O at 1.88 to 2.17 Å.", "The defect's own relaxation in HSE06 gained 0.00 eV at +1 and 0.01 eV at 0. At a charge of 0 the hybrid started from a structure that may spread the electron too far in so polar a crystal, so its level may be deeper.", "The following capture's numbers are only for information, and aren't settled, since a carrier has a wide orbital, which so small a cell confines. At a charge of 0 the defect can capture a hole from the valence-band top, which frees 4.42 eV. The atoms then move, by 3.0 amu^½ Å in mass-weighted distance, and give 0.93 eV to phonons, so the emission peaks at 3.49 eV. Of that relaxation, 0.24 eV is the correction for the cell's size, mostly for the ions' polarisation beyond it. The motion and its forces are only those within the cell. By the forces that set off that motion, the phonons' mean energy is 46 meV, and so the Huang–Rhys factor is 20. That makes the band 0.49 eV wide at half its height in the cold, and 0.58 eV at 300 K. The two states' parabolas cross 3.3 eV up, which is the classical barrier to capture without light. Any error in HSE06's gap passes into these energies.", "HSE06 often makes so wide a gap too narrow, by a few tenths of an eV or, in the widest, by over 2 eV, so levels may lie further from one edge or both than is given, and one just inside the true gap may be missed."], "on DD-RSH-CAM": ["Our DFT code then relaxed the perfect cell and two of the defect's structures in DD-RSH-CAM, on the same lattice. The perfect cell's atoms moved by up to 0.01 Å, which gained 0.02 eV, and the defect's structures were given the same moves beforehand. The valence-band top and the gap of 6.22 eV are DD-RSH-CAM's by our DFT code for the crystal's own cell, whose atoms were relaxed likewise, but on a k-mesh and with its symmetry kept. That widened the gap by 0.03 eV. DD-RSH-CAM's share of exact exchange falls from 100% at short range to 25% at long range, which is the inverse of the crystal's electronic permittivity, and is half way between at 0.4 Å.", "A carrier that is widely spread in r²SCAN isn't shown to be localised in the hybrid. Such an electron's level is less sure.", "At each structure's end our DFT code searched for a lower electronic state, with the net spin free. The atoms were held in that search, so it can miss a state that is lower only once they have moved. For the states that count it found none more than 0.03 eV lower.", "With r²SCAN, VASP also relaxed the states that are stable or nearly so in a larger supercell, of 160 atoms whose images lie 16.1 Å apart, and corrected them likewise. That changed their energies by +0.01 eV at +1. DD-RSH-CAM wasn't run in that cell, and its energies at those charges are given the same changes. Any other charge takes the change of the nearest one that was repeated.", "As the Fermi level rises through the gap, the defect's charge goes from +1 to 0. (+1/0) lies 5.32 eV above the valence-band top and 0.89 eV below the conduction-band bottom. No negative state was found to be stable in the gap.", "Counting from the valence-band top, the study from r²SCAN's energies, in HSE06's gap of 4.9 eV, has (+1/0) not settled.", "At a charge of +1, it has 3 O at 1.89 to 2.28 Å. At a charge of 0, with one unpaired electron and 77% of the atoms' spin on four La, it has 3 O at 1.87 to 2.14 Å.", "The defect's own relaxation in DD-RSH-CAM gained 0.01 eV at +1 and 0.03 eV at 0. At a charge of 0 the hybrid started from a structure that may spread the electron too far in so polar a crystal, so its level may be deeper.", "The following capture's numbers are only for information, and aren't settled, since a carrier has a wide orbital, which so small a cell confines. At a charge of 0 the defect can capture a hole from the valence-band top, which frees 5.32 eV. The atoms then move, by 3.2 amu^½ Å in mass-weighted distance, and give 0.99 eV to phonons, so the emission peaks at 4.33 eV. Of that relaxation, 0.26 eV is the correction for the cell's size, mostly for the ions' polarisation beyond it. The motion and its forces are only those within the cell. By the forces that set off that motion, the phonons' mean energy is 47 meV, and so the Huang–Rhys factor is 21. That makes the band 0.51 eV wide at half its height in the cold, and 0.60 eV at 300 K. The two states' parabolas cross 4.7 eV up, which is the classical barrier to capture without light. Any error in DD-RSH-CAM's gap passes into these energies.", "In our tests on oxides of Zn, Cd or main-group metals, DD-RSH-CAM's gap was usually wider than the measured one, in nine of them by 0.7 eV on average. So this gap may be too wide, and levels may lie nearer one edge or both than is given."]}, "run_times": ["HSE06 single point, with a search for lower states, in our DFT code (80 atoms): 20 s on one H100.", "HSE06 relaxation, with a search for lower states, in our DFT code (80 atoms): 20 s on one H100.", "HSE06 band edges of the host in our DFT code (40 atoms): 65 s on 16 vCPUs (Intel Xeon).", "HSE06 relaxation of the host's own cell in our DFT code (40 atoms): 213 s on 8 vCPUs (Intel Xeon).", "HSE06 band edges of the host in our DFT code (40 atoms): 107 s on 8 vCPUs (AMD EPYC).", "HSE06 relaxation, with a search for lower states, in our DFT code, 2 runs (81 atoms): 517 to 1,878 s each on 8 vCPUs (AMD EPYC).", "DD-RSH-CAM single point, with a search for lower states, in our DFT code, 2 runs (80 to 81 atoms): 425 to 868 s each on 8 vCPUs (AMD EPYC, Intel Xeon).", "DD-RSH-CAM relaxation, with a search for lower states, in our DFT code, 3 runs (80 to 81 atoms): 792 to 7,846 s each on 8 vCPUs (AMD EPYC, Intel Xeon).", "DD-RSH-CAM band edges of the host in our DFT code (40 atoms): 56 s on 16 vCPUs (AMD EPYC).", "DD-RSH-CAM relaxation of the host's own cell in our DFT code (40 atoms): 200 s on 8 vCPUs (AMD EPYC).", "DD-RSH-CAM band edges of the host in our DFT code (40 atoms): 292 s on 8 vCPUs (Intel Xeon).", "HSE06 single point, with a search for lower states, in our DFT code (81 atoms): 518 s on 8 vCPUs (Intel Xeon).", "HSE06 single point of a reference in our DFT code (1 atoms): 10 s on 8 vCPUs (AMD EPYC).", "r²SCAN single point, with a search for lower states, in our DFT code, 2 runs (80 to 81 atoms): 114 s each on 8 vCPUs (AMD EPYC, Intel Xeon).", "r²SCAN single point of a reference in our DFT code (1 atoms): 3 s on 8 vCPUs (AMD EPYC)."]}